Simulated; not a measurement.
{"formula": "MnV2Se4", "space_group": "C2/m", "property": "infrared spectrum", "method": {"name": "r²SCAN, from the harmonic vibrations at Γ and the Born charges, with those charges from Berry phases, and with the electronic permittivity in PBEsol+U (U = 3.9 eV on Mn and 2.4 eV on V)", "program": "dft", "known_error": "In our tests of r²SCAN on 200 measured infrared and Raman lines of 41 crystals, half of the frequencies were within 1.6% and nine in ten within 7%, soft ones worst, but no intensity was compared with a measurement; none of those tests was on a magnet."}, "notes": ["By symmetry, the optical modes are 6Ag + 3Bg, seen in Raman spectra alone; and 3Au + 6Bu, seen in infrared spectra alone.", "Only a few kinds of bond are examined in naming a mode's motion, so it may also stretch others.", "The magnetic order has less symmetry than the atoms, and the modes are averaged over its domains, so any splitting that it causes is left out.", "The lines are at their harmonic, transverse frequencies. Stability away from Γ wasn't calculated. Intensities are areas, averaged over directions and for a mole of the formula as it's written. A relative one has the largest as 100, and is null where symmetry forbids the line. Brackets give the direction of the field that is absorbed. Only the main shares of the kinetic energy are given.", "The remaining notes are on the crystal's structure and ground state.", "r²SCAN can choose the wrong magnetic order, or give one to a crystal that really has none."], "caution": "The crystal's structure or ground state is in some doubt; see the notes after the results.", "values": {"infrared_active_lines": 9, "strongest_line_cm-1": 162, "its_intensity_km_per_mol": 268, "total_intensity_km_per_mol": 851, "highest_polar_longitudinal_frequency_cm-1": 310, "lines": [{"frequency_cm-1": 99, "symmetry": "Au (∥ b)", "relative_intensity": 13, "raman_active": false, "kinetic_energy": "Mn 71%, Se 22%"}, {"frequency_cm-1": 116, "symmetry": "Bg", "relative_intensity": null, "raman_active": true, "kinetic_energy": "Se 79%, V 21%"}, {"frequency_cm-1": 117, "symmetry": "Ag", "relative_intensity": null, "raman_active": true, "kinetic_energy": "Se 81%, V 19%"}, {"frequency_cm-1": 123, "symmetry": "Bu (⊥ b)", "relative_intensity": 3, "raman_active": false, "kinetic_energy": "Se 60%, Mn 31%"}, {"frequency_cm-1": 144, "symmetry": "Ag", "relative_intensity": null, "raman_active": true, "kinetic_energy": "Se 91%"}, {"frequency_cm-1": 146, "symmetry": "Bu (⊥ b)", "relative_intensity": 25, "raman_active": false, "kinetic_energy": "Se 46%, Mn 45%"}, {"frequency_cm-1": 148, "symmetry": "Bg", "relative_intensity": null, "raman_active": true, "kinetic_energy": "Se 100%"}, {"frequency_cm-1": 155, "symmetry": "Au (∥ b)", "relative_intensity": 62, "raman_active": false, "kinetic_energy": "Se 83%, Mn 17%"}, {"frequency_cm-1": 162, "symmetry": "Bu (⊥ b)", "relative_intensity": 100, "raman_active": false, "kinetic_energy": "Mn 58%, Se 37%"}, {"frequency_cm-1": 179, "symmetry": "Ag", "relative_intensity": null, "raman_active": true, "kinetic_energy": "Se 89%"}, {"frequency_cm-1": 192, "symmetry": "Ag", "relative_intensity": null, "raman_active": true, "kinetic_energy": "Se 92%"}, {"frequency_cm-1": 205, "symmetry": "Bu (⊥ b)", "relative_intensity": 50, "raman_active": false, "kinetic_energy": "Se 66%, Mn 33%"}, {"frequency_cm-1": 225, "symmetry": "Au (∥ b)", "relative_intensity": 11, "raman_active": false, "kinetic_energy": "V 71%, Se 29%", "motion": "stretches V–Se"}, {"frequency_cm-1": 226, "symmetry": "Bu (⊥ b)", "relative_intensity": 43, "raman_active": false, "kinetic_energy": "V 63%, Se 31%", "motion": "stretches V–Se"}, {"frequency_cm-1": 231, "symmetry": "Bg", "relative_intensity": null, "raman_active": true, "kinetic_energy": "V 79%, Se 21%", "motion": "stretches V–Se"}, {"frequency_cm-1": 239, "symmetry": "Ag", "relative_intensity": null, "raman_active": true, "kinetic_energy": "V 66%, Se 34%", "motion": "stretches V–Se"}, {"frequency_cm-1": 277, "symmetry": "Ag", "relative_intensity": null, "raman_active": true, "kinetic_energy": "V 87%", "motion": "stretches V–Se"}, {"frequency_cm-1": 309, "symmetry": "Bu (⊥ b)", "relative_intensity": 12, "raman_active": false, "kinetic_energy": "V 71%, Se 26%", "motion": "stretches V–Se"}]}, "structure": {"cell": {"a": 13.545, "b": 3.687, "c": 6.245, "beta": 115.35}, "sites": [["Mn", "2a", 0, 0, 0], ["V", "4i", 0.2548, 0, 0.2949], ["Se", "4i", 0.1199, 0, 0.4633], ["Se", "4i", 0.3588, 0, 0.0167]], "relaxed_in": "r²SCAN", "starting_structure": "a calculated one from the Open Quantum Materials Database"}, "ground_state": {"method": "r²SCAN", "program": "dft", "energy_above_hull_meV_per_atom": 1, "magnetic_order": "antiferromagnetic"}, "notes_on_the_results": {"notes": ["HSE06 gave no electronic permittivity. The electrons, or their response, did not reach self-consistency. So PBEsol stood in for HSE06, with a U of 3.9 eV on Mn and 2.4 eV on V. In our tests PBEsol+U's value was 8 to 34% above HSE06's in seven magnets, and 81% in one with a narrow gap, so it doesn't compare well with another crystal's in HSE06.", "The Born charges, as means over directions and each element's atoms, are 2.71 for Mn, 0.86 for V and −1.11 for Se. A line's dipole needn't follow from the mean Born charges, since their principal values run from 1.58 to 4.02 for Mn, from 0.53 to 1.22 for V and from −2.03 to 0.23 for Se.", "The remaining notes are on the crystal's structure and ground state.", "In its magnetic order, a distortion shifts atoms by up to 0.02 Å, which is averaged out in the structure that is given.", "Without a U, the gap in r²SCAN of a compound with moments on an open d shell can be several times too narrow."]}, "run_times": {"this_property": ["r²SCAN finite-difference Γ-point phonons with their ground state (14 atoms, 150 k-points, spin-polarised): 24 min on 16 vCPUs (AMD EPYC).", "r²SCAN single point with Berry-phase polarisation, 29 runs (14 atoms, 180 k-points, spin-polarised): 36 to 76 s each on 16 vCPUs (AMD EPYC), summing to 25 min.", "HSE06 single point (14 atoms, 30 k-points, spin-polarised): 73 s on 16 vCPUs (AMD EPYC).", "HSE06 DFPT permittivity and Born charges with their ground state, stopped by an error, 2 runs (14 atoms, 30 k-points, spin-polarised): 27 min each on 32 vCPUs (AMD EPYC).", "PBEsol+U single point, 4 runs (14 atoms, spin-polarised): from 8 s (24 k-points, light settings) to 20 s (30 k-points) on 4 vCPUs, summing to 57 s.", "PBEsol+U single point (14 atoms, 150 k-points, spin-polarised): 17 s on 16 vCPUs (AMD EPYC).", "PBEsol+U search for the lowest filling of the orbitals, 2 runs (14 atoms, 8 k-points, spin-polarised, light settings): 11 to 62 s each on 4 vCPUs (AMD EPYC).", "PBEsol+U single point with band energies, 3 runs (14 atoms, 150 k-points, spin-polarised): from 15 s (bands at 25 k-points) to 48 s (bands at 159 k-points) on 16 vCPUs (AMD EPYC), summing to 86 s.", "PBEsol+U DFPT permittivity and Born charges with their ground state (14 atoms, 150 k-points, further k-points of its own for the field's response, spin-polarised): 2.4 min on 16 vCPUs (AMD EPYC).", "Together these used 43 vCPU-hours."]}}